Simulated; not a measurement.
{"formula": "SiTe", "space_group": "R-3m", "property": "relaxed structure and formation energy", "method": {"name": "r²SCAN+rVV10", "program": "dft", "known_error": "On layered crystals in our tests, it missed measured formation enthalpies by 0.08 eV per atom and volumes by 1.9% on average. Its competing phases and elements may have used any of our builds. Put on one zero, their energies agreed within 0.13 meV per atom in nine of ten, but about one magnetic run in fifty ended in another state."}, "notes": ["A learned potential took the relaxation's first steps, and DFT finished it. No distortion of lower symmetry was looked for, except any that an order of spins or orbitals brings, so the crystal may be unstable against one.", "The values with spin–orbit coupling rest on a further run, with no atom moved. All the others leave it out.", "The hull is built from a list of measured and predicted phases of these elements, in the same method. Most of those were relaxed by a learned potential and then loosely by DFT, which in a few left the potential's cell as it was.", "The states at the Fermi level are averaged over about 0.1 eV.", "The formation energy is relative to diamond Si and trigonal Te."], "values": {"formation_energy_eV_per_atom": 0.054, "energy_above_hull_meV_per_atom": 135, "cohesive_energy_eV_per_atom": 3.61, "band_gap_eV": 0.0, "states_at_fermi_level_per_eV_per_atom": 0.07, "unenhanced_sommerfeld_coefficient_mJ_per_K2_per_mol_of_atoms": 0.16, "density_g_per_cm3": 5.0, "volume_Å3_per_atom": 25.85, "magnetic_order": "none", "formation_energy_with_spin_orbit_eV_per_atom": 0.061, "band_gap_with_spin_orbit_eV": 0.0, "states_at_fermi_level_with_spin_orbit_per_eV_per_atom": 0.05, "dimensions_of_bonding": 2, "is_polar": false, "nearest_neighbours_Å": {"Si–Te": 2.67}, "neighbours": {"Si": "3 Te at 2.67 Å and 3 Si at 2.70 Å", "Te": "3 Si at 2.67 Å"}, "lowest_mixture_of_other_formulas": [{"formula": "Si2Te3", "space_group": "P1", "share_of_atoms": 0.833, "formation_energy_eV_per_atom": -0.097, "structure_is_from": "our own calculations"}, {"formula": "Si", "share_of_atoms": 0.167}], "energy_above_that_mixture_meV_per_atom": 135}, "measured": ["Measured on SiTe (amorphous): optical gap 1.24 eV (mobility edge to mobility edge transition, pump-probe reflectivity)."], "structure": {"cell": {"a": 3.863, "c": 23.999}, "sites": [["Si", "6c", 0, 0, 0.1349], ["Te", "6c", 0, 0, 0.4068]], "relaxed_in": "r²SCAN+rVV10", "before_relaxation": {"source": "a calculated one from the Alexandria database", "space_group": "R-3m", "cell": {"a": 3.878, "c": 25.402}, "sites": [["Si", "6c", 0, 0, 0.1367], ["Te", "6c", 0, 0, 0.4111]]}}, "notes_on_the_results": {"notes": ["Through its 3 Te, Si shares corners with 6 Si (Si–Te–Si 93°).", "The strongest bonds, judged by their lengths, form layers, and the shortest contact between those is Si–Si at 2.70 Å.", "Another structure of this formula, one from Alexandria in space group Cmc2_1, lies 77 meV per atom below the crystal. That structure has a formation energy of −0.022 eV per atom and 28.6 Å³ per atom, and is listed with 4 atoms in its primitive cell. On its own mesh of k-points, that structure's gap is 0.7 eV in r²SCAN+rVV10 (a full calculation, which looks between those k-points, may find it up to 1 eV narrower, or closed).", "No moments survive from a start with parallel spins.", "It has no gap, as the valence and conduction bands overlap, by at least 0.24 eV.", "With spin–orbit coupling it has no gap, as the valence and conduction bands overlap by at least 0.14 eV. Without it there is none, as they overlap by at least 0.24 eV. The two overlaps come from different k-points, so a change in them needn't all be the coupling's."]}, "run_times": {"relaxation_and_ground_state": ["The learned potential PET-MAD, first guess at the structure, which DFT may not use (4 atoms): 20 s on 4 vCPUs (AMD EPYC).", "r²SCAN+rVV10 single point, 3 runs (4 atoms): from 7 s (100 k-points, spin-polarised) to 9 s (432 k-points, spin-polarised, light settings) on 4 vCPUs (Intel Xeon), summing to 23 s.", "r²SCAN+rVV10 relaxation (4 atoms, 432 k-points, 7 steps): 14 s on 4 vCPUs (Intel Xeon).", "r²SCAN+rVV10 relaxation (4 atoms, 2,646 k-points, 6 steps): 18 s on 16 vCPUs (Intel Xeon).", "r²SCAN+rVV10 single point with band energies, 3 runs (4 atoms, 400 k-points): from 6 s (bands at 8 k-points) to 12 s (bands at 276 k-points) on 4 vCPUs (Intel Xeon), summing to 27 s.", "r²SCAN+rVV10 single point with band energies (4 atoms, 400 k-points, bands at 837 k-points): 4 s on 16 vCPUs (AMD EPYC).", "r²SCAN+rVV10 single point with density of states (4 atoms, 1,350 k-points): 17 s on 4 vCPUs (Intel Xeon).", "r²SCAN+rVV10+SOC single point with density of states (4 atoms, 1,350 k-points): 17 s on 16 vCPUs (Intel Xeon).", "r²SCAN+rVV10+SOC single point with band energies (4 atoms, 1,350 k-points, bands at 10 k-points): 14 s on 16 vCPUs (Intel Xeon).", "Together these used 21 vCPU-minutes."]}}